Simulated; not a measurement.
{"formula": "Sr3Tl2Pb", "space_group": "Cmmm", "property": "Bader charges", "method": {"name": "r²SCAN, with Bader's analysis of the density", "program": "our DFT code", "known_error": "In our tests on over 100 crystals, our DFT code's and VASP's mean charges of an element differed by 0.01 e in the median, and by about 0.3 e at most, in perchlorates, where our DFT code's match a calculation with all the electrons."}, "notes": ["A Bader charge is not an oxidation state: in a salt it's usually smaller, and in an alloy it also counts how the atoms share the space.", "Our own script averages the atoms' charges, and gives any maximum of the density on a bond between two like atoms of a non-metal or metalloid to those atoms.", "Electrons between the atoms, as in an electride, count as an atom's unless the density has a maximum there.", "The values leave out spin–orbit coupling."], "structure": {"cell": {"a": 5.805, "b": 17.584, "c": 3.989}, "sites": [["Sr", "2a", 0, 0, 0], ["Sr", "4i", 0, 0.336, 0], ["Tl", "4j", 0, 0.175, 0.5], ["Pb", "2c", 0.5, 0, 0.5]], "relaxed_in": "r²SCAN", "starting_structure": "a calculated one from the Alexandria database"}, "values": {"mean_charges_e": {"Sr": 1.3, "Tl": -1.19, "Pb": -1.53}, "mean_basin_volumes_Å3": {"Sr": 22.0, "Tl": 44.4, "Pb": 49.0}}, "ground_state": {"method": "r²SCAN", "program": "our DFT code", "energy_above_hull_meV_per_atom": 22, "magnetic_order": "none"}, "run_times": {"this_property": ["Our DFT code, r²SCAN single point with Bader charges (6 atoms, 432 k-points): 26 s on 4 vCPUs (Intel Xeon)."]}}